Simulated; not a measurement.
{"formula": "ZrHg3", "space_group": "Pm-3m", "property": "electron–phonon coupling and superconductivity", "method": {"name": "Harmonic phonons and their coupling to the electrons by linear response in PBEsol, with spin–orbit coupling, and then the isotropic Eliashberg equations, with an assumed μ* of 0.13, the conventional value (arXiv:cond-mat/9604124), which we take at the phonons' root mean square energy", "program": "dft", "known_error": "In our tests on 11 heavy superconductors it gave 0.4 to 3.4 times the measured transition temperatures, and typically 0.8 times."}, "notes": ["The mesh of phonons stands for a supercell 13 Å wide. The electrons' smearing of 0.4 eV, with which the phonons were calculated, can hide a weak charge-density wave. For the sums over the Fermi surface, the phonons and their coupling were interpolated onto a much denser mesh.", "Our own script gets the gap at 0 K, which is Δ and not 2Δ, from the isotropic transition by Mitrović's fit, the coherence length from that gap, and the penetration depth from λ and the plasma energy, as means over directions for a crystal without defects.", "It's in PBEsol since we don't run r²SCAN's linear response with spin–orbit coupling."], "caution": "Some of these results are doubtful; see the notes after them.", "values": {"electron_phonon_coupling_lambda": 0.53, "lambda_by_the_element_that_moves": {"Zr": 0.12, "Hg": 0.41}, "three_lowest_branches_share_of_lambda_percent": 29, "most_strongly_coupled_share_of_the_zone_that_gives_half_of_lambda_percent": 42, "superconducting_temperature_K": 0.83, "superconducting_temperature_at_other_mu_star_K": {"0.10": 1.3, "0.16": 0.46}, "superconducting_temperature_anisotropic_K": 0.97, "superconducting_temperature_by_mcmillans_formula_K": 0.94, "superconducting_temperature_by_allen_and_dynes_formula_K": 0.96, "superconducting_gap_meV": 0.13, "london_penetration_depth_nm": 60, "coherence_length_nm": 440, "sommerfeld_coefficient_with_phonon_enhancement_mJ_per_K2_per_mol_of_formula_units": 12, "states_of_both_spins_at_fermi_level_per_eV_per_atom": 0.8, "plasma_energy_eV": 4.1, "root_mean_square_fermi_speed_1e6_m_per_s": 0.41, "coupling_weighted_logarithmic_mean_phonon_energy_meV": 8.3, "coupling_weighted_root_mean_square_phonon_energy_meV": 10, "lambda_times_mean_square_phonon_energy_meV2": 56, "phonon_energy_below_which_half_of_lambda_lies_meV": 7.8, "highest_phonon_energy_meV": 20}, "measured": ["Measured: superconducting temperature 3.28 K."], "structure": {"cell": {"a": 4.409}, "sites": [["Zr", "1a", 0, 0, 0], ["Hg", "3c", 0, 0.5, 0.5]], "relaxed_in": "r²SCAN", "starting_structure": "a measured one from the Crystallography Open Database"}, "ground_state": {"method": "r²SCAN", "program": "dft", "energy_above_hull_meV_per_atom": 6, "magnetic_order": "none"}, "notes_on_the_results": {"notes": ["The values aren't for the structure given, but for the one to which it relaxes again in PBEsol without spin–orbit coupling, where its volume is 3.2% smaller.", "The anisotropic transition temperature is from equations that let the gap vary over the Fermi surface, and follow the density of states away from the Fermi level. At a quarter of that temperature, the middle 90% of the states at the Fermi level have gaps of 0.112 to 0.184 meV, a spread of 51% of their mean. With a transition under 1 K, that spread is unsure, and isn't among the values.", "With an eighth of the points on the mesh for the Fermi surface, λ comes out within 1%, and the transition within 0.1 K. The full mesh's density of states is within 3% of the converged one. The phonons' own mesh wasn't refined. The phonons were calculated directly at none of the wavevectors that would double the primitive cell, so an instability there could be missed.", "The remaining notes are on the crystal's structure and ground state.", "Learned potentials relaxed some other structures of this formula and put them higher, and DFT didn't calculate them, so one may still be lower."]}, "run_times": {"this_property": ["PBEsol single point (4 atoms, 5×5×5 k-mesh): 3 s on 4 vCPUs (AMD EPYC).", "PBEsol relaxation, 2 runs (4 atoms): 8 s (500 k-points, 5 steps) and 16 s (2,916 k-points, 4 steps) on 4 vCPUs (AMD EPYC).", "PBEsol+SOC DFPT electron–phonon coupling with its ground state, Boltzmann resistivity and Eliashberg equations (4 atoms, 9×9×9 k-mesh, 3×3×3 q-mesh, 22×22×22 fine k- and q-mesh): 7.2 min on 60 vCPUs (Intel Xeon).", "Together these used 7.2 vCPU-hours."]}}